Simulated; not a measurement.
{"series": "Exchange of Cl in MCl4 with NH3, in the gas", "what_changes": "the central atom, M", "about": "These values are gathered from the members' own records, and the series may have further members that aren't given here. A pair of members is compared in the methods that have both. The methods disagree on it if two put it in opposite orders, each by more than any stated margin, and it's otherwise too close to tell if one is within that margin. Signs are counted likewise. A percentage is null where the mean size is within the margin. Agreement between methods doesn't show that they're right.", "quantities": [{"quantity": "the reaction's enthalpy at 298 K, in kJ/mol", "methods_and_checks": ["Single points, in Gaussian bases, on PBE0-D3(BJ) structures, with shared vibrational and spin–orbit terms. CCSD(T) is in a triple-zeta basis, with MP2's correction to quadruple zeta. A member may never have been made. The check that follows covers only the members that are marked as within it. On 30 measured exchange enthalpies (nearly all the mean, per ligand, of replacing all of a centre's halides, methyls or hydrides with HF or water), ωB97M-V is off by a mean of 5 kJ/mol (11%), and passes the marks that were set beforehand."], "members": [{"member": "TiCl4", "ωB97M-V": 55.8, "PBE0-D3(BJ)": 61.8, "r²SCAN-D4": 66.1, "ωB97M(2)": 63.1, "CCSD(T)": 57.1}, {"member": "ZrCl4", "ωB97M-V": 75.2, "PBE0-D3(BJ)": 78.9, "r²SCAN-D4": 81.1, "ωB97M(2)": 77.7, "CCSD(T)": 75.8}, {"member": "HfCl4", "ωB97M-V": 73.3, "PBE0-D3(BJ)": 76.3, "r²SCAN-D4": 77.0, "ωB97M(2)": 74.9, "CCSD(T)": 74.0}, {"member": "VCl4", "ωB97M-V": 25.7, "PBE0-D3(BJ)": 30.6, "r²SCAN-D4": 35.0, "ωB97M(2)": 31.8, "CCSD(T)": 21.4}, {"member": "MoCl4", "ωB97M-V": 42.1, "PBE0-D3(BJ)": 47.9, "r²SCAN-D4": 52.0, "ωB97M(2)": 44.9, "CCSD(T)": 40.3}, {"member": "WCl4", "ωB97M-V": 38.6, "PBE0-D3(BJ)": 43.5, "r²SCAN-D4": 47.8, "ωB97M(2)": 39.8, "CCSD(T)": 38.0}, {"member": "SiCl4", "note": "It's within the check.", "ωB97M-V": 14.5, "PBE0-D3(BJ)": 17.2, "r²SCAN-D4": 16.8, "ωB97M(2)": 14.0, "CCSD(T)": 13.4}, {"member": "GeCl4", "ωB97M-V": 36.5, "PBE0-D3(BJ)": 38.6, "r²SCAN-D4": 38.1, "ωB97M(2)": 35.5, "CCSD(T)": 33.1}, {"member": "SnCl4", "ωB97M-V": 66.8, "PBE0-D3(BJ)": 68.6, "r²SCAN-D4": 68.4, "ωB97M(2)": 65.3, "CCSD(T)": 62.8}], "agreement": {"margin": 4.0, "all methods": {"on_each_member's_sign": {"agree": 9, "disagree": 0}, "on_each_pair's_order": {"agree": 31, "disagree": 0, "too_close_to_tell": 5}}, "PBE0-D3(BJ) against ωB97M-V": {"on_each_member's_sign": {"agree": 9, "disagree": 0}, "on_each_pair's_order": {"agree": 33, "disagree": 0, "too_close_to_tell": 3}, "mean_difference": 3.88, "mean_absolute_difference_as_percent_of_the_mean_size": 8.1, "mean_absolute_difference_in_changes_between_members_as_percent_of_their_mean_size": 7.4}, "r²SCAN-D4 against ωB97M-V": {"on_each_member's_sign": {"agree": 9, "disagree": 0}, "on_each_pair's_order": {"agree": 31, "disagree": 0, "too_close_to_tell": 5}, "mean_difference": 5.98, "mean_absolute_difference_as_percent_of_the_mean_size": 12.6, "mean_absolute_difference_in_changes_between_members_as_percent_of_their_mean_size": 17.1}, "ωB97M(2) against ωB97M-V": {"on_each_member's_sign": {"agree": 9, "disagree": 0}, "on_each_pair's_order": {"agree": 31, "disagree": 0, "too_close_to_tell": 5}, "mean_difference": 2.06, "mean_absolute_difference_as_percent_of_the_mean_size": 5.7, "mean_absolute_difference_in_changes_between_members_as_percent_of_their_mean_size": 13.9}, "CCSD(T) against ωB97M-V": {"on_each_member's_sign": {"agree": 9, "disagree": 0}, "on_each_pair's_order": {"agree": 33, "disagree": 0, "too_close_to_tell": 3}, "mean_difference": -1.4, "mean_absolute_difference_as_percent_of_the_mean_size": 4.2, "mean_absolute_difference_in_changes_between_members_as_percent_of_their_mean_size": 9.9}}}, {"quantity": "the saddle point's enthalpy over the separate reactants at 298 K, in kJ/mol", "methods_and_checks": ["Single points, in Gaussian bases, on PBE0-D3(BJ) structures, with shared vibrational and spin–orbit terms. CCSD(T) is in a triple-zeta basis, with MP2's correction to quadruple zeta. A member may never have been made. The check that follows covers only the members that are marked as within it. A check on 9 measured activation energies (of β-hydride elimination from alkyls of B, Al and Ga, and of the decay of SiH4, Si2H6 and GeH4) missed its marks, as only 5 gave a saddle in PBE0. With ωB97M-V added for such saddles, 9 of the same cases give one, and ωB97M-V is off by a mean of 10 kJ/mol (6.3%), and most on Si2H6, whose saddle lies under its products. Its changes between like molecules are 83% off, and too few are clear for a verdict. Any complex of the two reactants isn't calculated here. Where a Lewis acid meets a base such as NH3 or H2O, the barrier from their complex can be higher by 100 kJ/mol or more."], "members": [{"member": "TiCl4", "ωB97M-V": 80.0, "PBE0-D3(BJ)": 69.1, "r²SCAN-D4": 68.3, "ωB97M(2)": 87.2, "CCSD(T)": 82.2}, {"member": "ZrCl4", "note": "In enthalpy the saddle lies below the separate products, so parting those takes more than this barrier.", "ωB97M-V": 70.8, "PBE0-D3(BJ)": 65.9, "r²SCAN-D4": 66.2, "ωB97M(2)": 74.3, "CCSD(T)": 73.0}, {"member": "HfCl4", "note": "In enthalpy the saddle lies below the separate products, so parting those takes more than this barrier.", "ωB97M-V": 69.9, "PBE0-D3(BJ)": 64.3, "r²SCAN-D4": 63.6, "ωB97M(2)": 72.2, "CCSD(T)": 73.0}, {"member": "VCl4", "ωB97M-V": 69.4, "PBE0-D3(BJ)": 57.6, "r²SCAN-D4": 55.5, "ωB97M(2)": 77.2, "CCSD(T)": 70.4}, {"member": "MoCl4", "ωB97M-V": 50.9, "PBE0-D3(BJ)": 48.4, "r²SCAN-D4": 50.1, "ωB97M(2)": 53.0, "CCSD(T)": 50.6}, {"member": "WCl4", "ωB97M-V": 43.3, "PBE0-D3(BJ)": 41.4, "r²SCAN-D4": 45.1, "ωB97M(2)": 43.5, "CCSD(T)": 45.6}, {"member": "SiCl4", "ωB97M-V": 71.8, "PBE0-D3(BJ)": 63.3, "r²SCAN-D4": 64.4, "ωB97M(2)": 75.6, "CCSD(T)": 78.4}, {"member": "GeCl4", "ωB97M-V": 67.8, "PBE0-D3(BJ)": 58.5, "r²SCAN-D4": 57.7, "ωB97M(2)": 70.9, "CCSD(T)": 72.1}, {"member": "SnCl4", "note": "In enthalpy the saddle lies below the separate products, so parting those takes more than this barrier.", "ωB97M-V": 61.3, "PBE0-D3(BJ)": 50.5, "r²SCAN-D4": 47.8, "ωB97M(2)": 63.0, "CCSD(T)": 62.3}], "agreement": {"margin": 4.0, "all methods": {"on_each_member's_sign": {"agree": 9, "disagree": 0}, "on_each_pair's_order": {"agree": 22, "disagree": 1, "too_close_to_tell": 13}}, "PBE0-D3(BJ) against ωB97M-V": {"on_each_member's_sign": {"agree": 9, "disagree": 0}, "on_each_pair's_order": {"agree": 24, "disagree": 0, "too_close_to_tell": 12}, "mean_difference": -7.36, "mean_absolute_difference_as_percent_of_the_mean_size": 11.3, "mean_absolute_difference_in_changes_between_members_as_percent_of_their_mean_size": 34.8}, "r²SCAN-D4 against ωB97M-V": {"on_each_member's_sign": {"agree": 9, "disagree": 0}, "on_each_pair's_order": {"agree": 22, "disagree": 0, "too_close_to_tell": 14}, "mean_difference": -7.39, "mean_absolute_difference_as_percent_of_the_mean_size": 12.0, "mean_absolute_difference_in_changes_between_members_as_percent_of_their_mean_size": 51.6}, "ωB97M(2) against ωB97M-V": {"on_each_member's_sign": {"agree": 9, "disagree": 0}, "on_each_pair's_order": {"agree": 26, "disagree": 0, "too_close_to_tell": 10}, "mean_difference": 3.52, "mean_absolute_difference_as_percent_of_the_mean_size": 5.4, "mean_absolute_difference_in_changes_between_members_as_percent_of_their_mean_size": 22.3}, "CCSD(T) against ωB97M-V": {"on_each_member's_sign": {"agree": 9, "disagree": 0}, "on_each_pair's_order": {"agree": 25, "disagree": 0, "too_close_to_tell": 11}, "mean_difference": 2.49, "mean_absolute_difference_as_percent_of_the_mean_size": 3.9, "mean_absolute_difference_in_changes_between_members_as_percent_of_their_mean_size": 18.1}}}]}